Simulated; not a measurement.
{"formula": "MnNiSi2", "space_group": "Cm", "property": "Bader charges", "method": {"name": "r²SCAN, with Bader's analysis of the density", "program": "our DFT code", "known_error": "In our tests on over 100 crystals, our DFT code's and VASP's mean charges of an element differed by 0.01 e in the median, and by about 0.3 e at most, in perchlorates, where our DFT code's match a calculation with all the electrons."}, "notes": ["Sites are numbered by element in the order of the structure's list, and are given only where an element's atoms differ by 0.05 e or more.", "A Bader charge is not an oxidation state: in a salt it's usually smaller, and in an alloy it also counts how the atoms share the space.", "Our own script averages the atoms' charges, and gives any maximum of the density on a bond between two like atoms of a non-metal or metalloid to those atoms.", "Electrons between the atoms, as in an electride, count as an atom's unless the density has a maximum there.", "The remaining notes are on the crystal's structure and ground state.", "r²SCAN can give a metal moments that are too large, or that the real one lacks, and can choose the wrong order."], "caution": "The crystal's structure or ground state is in some doubt; see the notes after the results.", "values": {"mean_charges_e": {"Mn": 0.02, "Ni": -0.48, "Si": 0.23}, "charges_of_unlike_sites_e": {"Si1": 0.26, "Si2": 0.2}, "mean_basin_volumes_Å3": {"Mn": 10.6, "Ni": 11.3, "Si": 11.2}}, "structure": {"cell": {"a": 8.413, "b": 2.759, "c": 3.962, "beta": 105.77}, "sites": [["Mn", "2a", 0, 0, 0], ["Ni", "2a", 0.2324, 0, 0.6094], ["Si", "2a", 0.4916, 0, 0.4869], ["Si", "2a", 0.739, 0, 0.1112]], "relaxed_in": "r²SCAN", "starting_structure": "a calculated one from the Alexandria database"}, "ground_state": {"method": "r²SCAN", "program": "our DFT code", "energy_above_hull_meV_per_atom": 107, "magnetic_order": "antiferromagnetic"}, "notes_on_the_results": {"notes": ["The remaining notes are on the crystal's structure and ground state.", "Another structure of this formula, one from the Materials Project in space group P2_1, lies 78 meV per atom below the crystal."]}, "run_times": {"this_property": ["Our DFT code, r²SCAN single point with Bader charges (8 atoms, 960 k-points, spin-polarised): 47 s on 16 vCPUs (Intel Xeon)."]}}